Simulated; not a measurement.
{"formula": "C14H12CdN8S2", "space_group": "P-1", "property": "surface energy and band edges", "of": {"face": "(0 1 0)", "termination": "H, with H at 0.09 Å and C at 0.68 Å beneath it as cut"}, "method": {"name": "r²SCAN+rVV10 on a slab, with HSE06 for the band edges that are marked so", "program": "dft", "known_error": "In our tests on ten faces, ionisation energies were on average 0.4 eV off in HSE06 and 0.8 in r²SCAN, and up to 1.1 and 1.7 too low (MgO), and seven faces' affinities 0.3 and 0.4 eV off on average, and up to 0.9 and 1.2; the surface energy is untested."}, "notes": ["Layers, chains or molecules can stay where the learned potential left them, with forces under the limit, so the outer atoms' moves are unsure.", "The cut breaks no bond between nearest neighbours.", "The slab is bare and stoichiometric. A learned potential (PET-OMat) chose its cut and starting positions, from which r²SCAN+rVV10 relaxed it, with its middle held. A reconstruction may have been missed.", "The remaining notes are on the crystal's structure and ground state.", "The gap in r²SCAN+rVV10 is typically 20 to 30% too narrow, by our tests."], "structure": {"cell": {"a": 5.959, "b": 7.328, "c": 10.306, "alpha": 70.77, "beta": 81.74, "gamma": 84.43}, "sites": [["Cd", "1a", 0, 0, 0], ["C", "2i", 0.1018, 0.2002, 0.3646], ["C", "2i", 0.1175, 0.1133, 0.2612], ["C", "2i", 0.2196, 0.7328, 0.8048], ["C", "2i", 0.2319, 0.6452, 0.703], ["C", "2i", 0.2733, 0.2885, 0.5461], ["C", "2i", 0.2771, 0.162, 0.4589], ["C", "2i", 0.5009, 0.2249, 0.8837], ["N", "2i", 0.0433, 0.8532, 0.8223], ["N", "2i", 0.0735, 0.6778, 0.6187], ["N", "2i", 0.319, 0.1648, 0.9096], ["N", "2i", 0.4196, 0.0179, 0.4554], ["H", "2i", 0.1236, 0.2634, 0.6236], ["H", "2i", 0.2607, 0.016, 0.2471], ["H", "2i", 0.252, 0.4403, 0.4834], ["H", "2i", 0.35, 0.7057, 0.8732], ["H", "2i", 0.375, 0.5472, 0.6893], ["H", "2i", 0.4258, 0.2608, 0.5976], ["S", "2i", 0.2485, 0.6853, 0.1584]], "relaxed_in": "r²SCAN+rVV10", "starting_structure": "a measured one from the Crystallography Open Database", "slab": {"atoms": 111, "thickness_A": 20.7, "surface_cell": {"a": 5.96, "b": 10.31, "gamma": 98.3}}}, "values": {"surface_energy_J_per_m2": 0.11, "cleavage_energy_meV_per_A2": 14.2, "ionisation_energy_eV": 5.83, "electron_affinity_eV": 3.75, "ionisation_energy_hse06_eV": 6.4, "electron_affinity_hse06_eV": 3.38, "gap_at_face_eV": 2.07, "tensile_surface_stress_averaged_over_directions_N_per_m": 0.1, "outer_atoms_move_out_from_slab_middle_A": {"H": 0.21}}, "ground_state": {"method": "r²SCAN+rVV10", "program": "dft", "energy_above_hull_meV_per_atom": 273, "magnetic_order": "none"}, "notes_on_the_results": {"notes": ["The remaining notes are on the crystal's structure and ground state.", "Its volume ends 5% smaller than in the measured structure from which it began. The calculation leaves out thermal and zero-point expansion."]}, "run_times": {"this_property": ["The learned potential PET-OMat, first guess at the structure, which DFT may not use (37 atoms): 17 s on 4 vCPUs (AMD EPYC).", "The learned potential PET-OMat, screening and relaxations of candidate slabs, 4 runs: from 12 s (at most 200 atoms) to 14 min (at most 128 atoms, 13 faces) on 16 vCPUs, summing to 20 min.", "r²SCAN+rVV10 relaxation in a fixed cell, 6 runs (cell with vacuum): from 54 s (74 atoms, 9 k-points, 11 steps) to 4.0 min (111 atoms, 6 k-points, 19 steps) on 16 vCPUs (Intel Xeon), summing to 15 min.", "r²SCAN+rVV10 single point, 14 runs: from 8 s (37 atoms, 32 k-points) to 52 s (111 atoms, 8 k-points, cell with vacuum) on 16 vCPUs, summing to 6.2 min.", "r²SCAN+rVV10 single point with band energies, 5 runs: from 6 s (37 atoms, 24 k-points, bands at 1 k-point) to 2.2 min (111 atoms, 8 k-points, bands at 22 k-points, cell with vacuum) on 16 vCPUs, summing to 5.3 min.", "HSE06 single point with band energies (37 atoms, 24 k-points, bands at 1 k-point): 40 s on 16 vCPUs (AMD EPYC).", "HSE06 single point, 3 runs (74 atoms, 6 k-points, cell with vacuum): 62 s to 2.2 min each on 16 vCPUs, summing to 5.1 min.", "Together these used 14 vCPU-hours.", "These runs were for 3 cuts of its faces together."]}}